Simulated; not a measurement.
{"formula": "Sr2Mg2P3", "space_group": "C2/m", "property": "elastic stiffness", "method": {"name": "r²SCAN, from the stresses under strains of about 1% with the atoms relaxed, at 0 K", "program": "dft", "known_error": "In our tests of r²SCAN on semiconductors and insulators without moments, the bulk modulus was typically 6% from the measured one (167 crystals), and the shear modulus 4%, mostly too high (57)."}, "notes": ["The constants are the independent ones, in Voigt's notation, with x along a and y in the plane of a and b.", "The first three moduli are a polycrystal's, as Hill's means of Reuss's and Voigt's bounds, and they give the sound speeds and the Debye temperature. The hydrostatic bulk modulus is a single crystal's, in the limit of zero pressure. The minimum conductivity is Cahill's estimate of what vibrations alone would carry in the same solid fully disordered, at high temperature, and isn't the crystal's.", "An elastically stable crystal can still have unstable vibrations."], "values": {"bulk_modulus_GPa": 54.9, "shear_modulus_GPa": 39.5, "young_modulus_GPa": 95.5, "poisson_ratio": 0.21, "elastically_stable": true, "elastic_constants_GPa": {"C11": 115, "C12": 25.1, "C13": 23.4, "C22": 113, "C23": 32.1, "C33": 106, "C44": 38.7, "C55": 39.4, "C66": 36.6, "C15": -5.7, "C25": 4.0, "C35": -6.3, "C46": -0.9}, "density_g_per_cm3": 3.12, "hydrostatic_bulk_modulus_GPa": 54.7, "bulk_modulus_bounds_GPa": [54.7, 55.0], "shear_modulus_bounds_GPa": [39.2, 39.8], "universal_anisotropy_index": 0.09, "bulk_over_shear_modulus": 1.39, "young_moduli_along_x_y_z_GPa": [106, 98.9, 93.4], "linear_compressibilities_along_x_y_z_per_TPa": [6.23, 5.6, 6.44], "longitudinal_sound_speed_km_per_s": 5.87, "transverse_sound_speed_km_per_s": 3.56, "mean_sound_speed_km_per_s": 3.93, "debye_temperature_K": 405, "minimum_lattice_thermal_conductivity_W_per_m_K": 0.87}, "structure": {"cell": {"a": 16.12, "b": 4.31, "c": 12.034, "beta": 126.3}, "sites": [["Sr", "4i", 0.1151, 0, 0.4643], ["Sr", "4i", 0.2285, 0, 0.8295], ["Mg", "4i", 0.0883, 0, 0.1552], ["Mg", "4i", 0.4604, 0, 0.1834], ["P", "4i", 0.1152, 0, 0.9633], ["P", "4i", 0.3481, 0, 0.6992], ["P", "4i", 0.4326, 0, 0.3856]], "relaxed_in": "r²SCAN", "starting_structure": "a calculated one from the Alexandria database"}, "ground_state": {"method": "r²SCAN", "program": "dft", "energy_above_hull_meV_per_atom": 32, "magnetic_order": "none"}, "notes_on_the_results": {"notes": ["The remaining notes are on the crystal's structure and ground state.", "At its size, the gap in r²SCAN is typically 20 to 40% too narrow, by our tests, and can be under half the real one."]}, "run_times": {"this_property": ["r²SCAN relaxation in a fixed cell for the elastic constants, 9 runs (14 atoms, 180 k-points): from 33 s (4 steps) to 5.8 min (5 steps) on 4 vCPUs, summing to 25 min."]}}